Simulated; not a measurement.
{"formula": "AgVS2", "space_group": "C2/m", "property": "band gap", "method": {"name": "HSE06, without phonons or spin–orbit coupling", "program": "dft", "known_error": "In our tests on 44 magnetic insulators of 3d metals, HSE06 missed the measured gap, mostly an edge of absorption, by 0.7 eV on average, and was usually too wide."}, "notes": ["Whether the gap is direct is judged in the zone of the magnetic cell, which is twice as large as the crystal's primitive cell and folds its bands.", "HSE06 can open a false gap in a magnetic chalcogenide, pnictide or intermetallic compound of V, Cr, Fe, Co or Ni that is really a metal, or make a real gap far too wide: in one of our tests three times the measured one.", "The remaining notes are on the crystal's structure and ground state.", "r²SCAN can give a metal moments that are too large, or that the real one lacks, and can choose the wrong order."], "caution": "The crystal's structure or ground state is in some doubt; see the notes after the results.", "structure": {"cell": {"a": 6.053, "b": 3.414, "c": 7.597, "beta": 101.23}, "sites": [["Ag", "2a", 0, 0, 0], ["V", "2d", 0, 0.5, 0.5], ["S", "4i", 0.1196, 0, 0.3162]], "relaxed_in": "r²SCAN", "starting_structure": "a calculated one from the Alexandria database"}, "values": {"band_gap_eV": 0.9, "gap_type": "indirect", "least_direct_gap_eV": 1.2}, "ground_state": {"method": "r²SCAN", "program": "dft", "energy_above_hull_meV_per_atom": 15, "band_gap_eV": 0.0, "magnetic_order": "antiferromagnetic"}, "notes_on_the_results": {"notes": ["The structure was relaxed as a metal's, since r²SCAN leaves it no gap.", "The remaining notes are on the crystal's structure and ground state.", "The crystal's relaxation began in space group C2/m with 8 atoms in the primitive cell, and ended within 0.03 Å of a smaller cell in that group.", "Another structure of this formula, one built by analogy in space group P6_3/mmc, lies 9 meV per atom below the crystal.", "The ground state's bands, in r²SCAN, touch or overlap only slightly, and that functional can close a real gap."]}, "run_times": {"this_property": ["HSE06 single point with band energies, 2 runs (8 atoms, 135 k-points, bands at 8 k-points, spin-polarised): 2.0 min each on 16 vCPUs (Intel Xeon).", "PBEsol+U single point, 2 runs (8 atoms, 25 k-points, spin-polarised): 7 to 10 s each on 4 vCPUs (Intel Xeon).", "PBEsol+U search for the lowest filling of the orbitals (8 atoms, 25 k-points, spin-polarised, light settings): 37 s on 4 vCPUs (Intel Xeon).", "Together these used 68 vCPU-minutes."]}}